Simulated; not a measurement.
{"formula": "ZrFeZn11", "space_group": "C2/m", "property": "relaxed structure and formation energy", "method": {"name": "r²SCAN", "program": "dft", "known_error": "On magnetic metals in our tests, it missed measured formation enthalpies by 0.08 eV per atom and volumes by 2% on average. Its competing phases and elements may have used any of our builds. Put on one zero, their energies agreed within 0.13 meV per atom in nine of ten, but about one magnetic run in fifty ended in another state."}, "notes": ["A learned potential took the relaxation's first steps, and DFT finished it. No distortion of lower symmetry was looked for, except any that an order of spins or orbitals brings, so the crystal may be unstable against one.", "The hull is built from a list of measured and predicted phases of these elements, in the same method. Most of those were relaxed by a learned potential and then loosely by DFT, which in a few left the potential's cell as it was.", "In our tests the cohesive energies of 22 transition metals missed by 0.4 eV per atom on average, and a compound carries its elements' errors in proportion.", "The states at the Fermi level are averaged over about 0.1 eV.", "A label such as Zn1 counts that element's sites, in the structure's order.", "The formation energy is relative to ω-Zr (lower in r²SCAN than its usual form), ferromagnetic bcc Fe and hcp Zn.", "Our list of phases has no other structure of this formula, so none was compared.", "r²SCAN puts the magnetic metals Cr, Fe and Co too low in energy beside many of their compounds, so one that has been made can seem unstable, most of all where that element is among its competing phases. In our tests, the formation energies of CoSb, Co₂P, Zr₂Co, HfCo₂, FeGe, FeSi and Cr₃Si lay about 0.1 to 0.2 eV per atom above measured ones, but those of Pt's alloys with Cr or Fe (CrPt₃, FePt, FePt₃ and Fe₃Pt) lay about as far below.", "r²SCAN can give a metal moments that are too large, or that the real one lacks, and can choose the wrong order."], "structure": {"cell": {"a": 5.066, "b": 12.223, "c": 6.57, "beta": 112.63}, "sites": [["Zr", "2a", 0, 0, 0], ["Fe", "2c", 0, 0, 0.5], ["Zn", "2d", 0, 0.5, 0.5], ["Zn", "4e", 0.25, 0.25, 0], ["Zn", "8j", 0.1136, 0.3936, 0.2163], ["Zn", "8j", 0.1652, 0.173, 0.3527]], "relaxed_in": "r²SCAN", "before_relaxation": {"source": "a calculated one from the Alexandria database", "space_group": "C2/m", "cell": {"a": 5.162, "b": 12.335, "c": 6.619, "beta": 112.47}, "sites": [["Zr", "2a", 0, 0, 0], ["Fe", "2c", 0, 0, 0.5], ["Zn", "2d", 0, 0.5, 0.5], ["Zn", "4e", 0.25, 0.25, 0], ["Zn", "8j", 0.1123, 0.3942, 0.215], ["Zn", "8j", 0.1599, 0.1709, 0.3533]]}}, "values": {"formation_energy_eV_per_atom": -0.117, "energy_above_hull_meV_per_atom": 37, "cohesive_energy_eV_per_atom": 2.16, "band_gap_eV": 0.0, "states_at_fermi_level_per_eV_per_atom": 0.35, "unenhanced_sommerfeld_coefficient_mJ_per_K2_per_mol_of_atoms": 0.83, "density_g_per_cm3": 7.66, "volume_Å3_per_atom": 14.44, "magnetic_order": "antiferromagnetic", "kind_of_order_is_decided_in_this_method": true, "net_moment_μB_per_formula_unit": 0.0, "dimensions_of_bonding": 3, "is_polar": false, "nearest_neighbours_Å": {"Fe–Zn": 2.49, "Zn–Zn": 2.51, "Zr–Zn": 3.01}, "neighbours": {"Zr": "18 Zn at 3.01 to 3.31 Å and 2 Fe at 3.28 Å", "Fe": "10 Zn (4 at 2.49, 2 at 2.53 and 4 at 2.59 Å) and 2 Zr at 3.28 Å [icosahedron]", "Zn1": "8 Zn (4 at 2.51 and 4 at 2.65 Å), 2 Fe at 2.53 Å and 2 Zr at 3.29 Å [icosahedron]", "Zn2": "10 Zn at 2.52 to 2.68 Å and 2 Zr at 3.31 Å [icosahedron]", "Zn3": "1 Fe at 2.49 Å, 9 Zn at 2.51 to 2.86 Å and 2 Zr at 3.11 and 3.16 Å [distorted icosahedron]", "Zn4": "1 Fe at 2.59 Å, 12 Zn at 2.60 to 3.19 Å and 1 Zr at 3.01 Å"}, "lowest_mixture_of_other_formulas": [{"formula": "Zr5Zn39", "space_group": "C2/m", "share_of_atoms": 0.499, "formation_energy_eV_per_atom": -0.203, "structure_is_from": "the Materials Project"}, {"formula": "ZrFe2Zn20", "space_group": "Fd-3m", "share_of_atoms": 0.464, "formation_energy_eV_per_atom": -0.115, "structure_is_from": "the Materials Project"}, {"formula": "Fe", "share_of_atoms": 0.037}], "energy_above_that_mixture_meV_per_atom": 37}, "run_times": {"relaxation_and_ground_state": ["The learned potential PET-OMat, first guess at the structure, which DFT may not use (13 atoms): 11 s on 4 vCPUs (AMD EPYC).", "r²SCAN single point, 2 runs (13 atoms): 40 s (48 k-points, spin-polarised) and 41 s (240 k-points, light settings) on 4 vCPUs (Intel Xeon).", "r²SCAN single point, 9 runs (spin-polarised): from 10 s (13 atoms, 240 k-points, light settings) to 46 s (26 atoms, 144 k-points, light settings) on 16 vCPUs, summing to 4.2 min.", "r²SCAN relaxation, 4 runs (spin-polarised): from 24 s (13 atoms, 240 k-points, 6 steps) to 52 s (26 atoms, 240 k-points, 5 steps) on 16 vCPUs (AMD EPYC), summing to 2.5 min.", "r²SCAN single point with band energies (26 atoms, 240 k-points, bands at 200 k-points, spin-polarised): 77 s on 16 vCPUs (AMD EPYC).", "Together these used 2.2 vCPU-hours."]}}